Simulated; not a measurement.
{"formula": "TiPdSb", "space_group": "F-43m", "property": "magnetic ground state among collinear orders", "method": {"name": "r²SCAN", "program": "dft", "known_error": "On metals with no moment on V to Ni or in an f shell in our tests, it told rightly whether a magnet has a net moment or is an antiferromagnet in 4 of 7, gave moments to 7 of 18 that have no magnetic order, and made weak magnets' moments several times too large. Its competing phases and elements may have used any of our builds. Put on one zero, their energies agreed within 0.13 meV per atom in nine of ten, but about one magnetic run in fifty ended in another state."}, "notes": ["The moments are spins alone, and a site's is that within a sphere whose radius is about 0.4 of its atom's shortest bond.", "The values with spin–orbit coupling rest on a further run, with no atom moved and the spins started along c. All the others leave it out.", "r²SCAN can give a metal moments that are too large, or that the real one lacks, and can choose the wrong order."], "caution": "Some of these results are doubtful; see the notes after them.", "values": {"magnetic_order": "antiferromagnetic", "kind_of_order_is_decided_in_this_method": false, "net_moment_μB_per_formula_unit": 0.0, "site_moments_μB": {"Ti": [0.89, -0.89], "Pd": [0.03, -0.03]}, "with_spin_orbit": {"sizes_of_spin_moments_μB": {"Ti": 0.88}}, "without_it_on_the_same_k_points": {"sizes_of_spin_moments_μB": {"Ti": 0.89}}, "list_of_orders": [{"order": "the ground state's order (spins opposed in half of the Ti–Ti pairs at 4.39 Å and all at 6.21 Å)", "energy_meV_per_magnetic_atom": -8.4}, {"order": "parallel spins", "energy_meV_per_magnetic_atom": 0}, {"order": "spins opposed in 2/3 of the Ti–Ti pairs at 4.39 Å and none at 6.21 Å", "energy_meV_per_magnetic_atom": 27}, {"order": "spins opposed in 2/3 of the Ti–Ti pairs at 4.39 Å and 1/3 at 6.21 Å", "energy_meV_per_magnetic_atom": 28}]}, "structure": {"cell": {"a": 6.226}, "sites": [["Ti", "4a", 0, 0, 0], ["Pd", "4c", 0.25, 0.25, 0.25], ["Sb", "4b", 0.5, 0.5, 0.5]], "relaxed_in": "r²SCAN", "starting_structure": "a calculated one from the Alexandria database"}, "ground_state": {"method": "r²SCAN", "program": "dft", "energy_above_hull_meV_per_atom": 82}, "notes_on_the_results": {"notes": ["By their coarse meshes of k-points, the list's energies can be several meV off.", "Another structure of this formula, one built by analogy with a form of ZrPdSb, in space group Pnma, lies 8 meV per atom below the crystal.", "The magnetic order is undecided, since the lowest states are too close to rank with confidence. One of them has a net moment of 1.0 μB per formula unit, and the values are for another. Spins are opposed in half of the Ti–Ti pairs at 4.40 Å and in all at 6.23 Å. The spins form alternating (111) layers, 3.6 Å apart.", "This is the lowest state found from five collinear starts. The list's distances and energies, per Ti, are from rougher runs with fewer k-points, on the structure to which parallel spins first relaxed. With the two compared states relaxed and with the full k-points, this state lies 0.2 meV per Ti below parallel spins. The list leaves out the state without moments, which lies at +71.", "Parallel spins gain 15.4 meV per Ti by a distortion that changes the crystal's symmetry, to which an opposed order led, and the comparison allows for that.", "In its magnetic order, a distortion strains the crystal by up to 1.0% and shifts atoms by up to 0.01 Å, which is averaged out in the structure that is given."]}}